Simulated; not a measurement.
{"formula": "LiGdSe2", "space_group": "R-3m", "property": "refractive index and optical absorption", "method": {"name": "r²SCAN by independent particles, moved to HSE06's gap, without excitons, local fields, phonons or spin–orbit coupling", "program": "dft", "known_error": "We have no test on magnets, and in our tests on 54 other crystals with direct gaps over 1.2 eV, it missed the refractive index measured below the gap by 3% on average."}, "notes": ["In a magnet one shift for all transitions is crude, and those within an ion's own shell, which colour many such crystals, are missing. r²SCAN misplaces the f levels of Gd, so the transitions from or to them are unreliable.", "The onsets share the error of HSE06's gap. In our tests on 150 semiconductors to which it gave 1 to 4 eV, HSE06 missed the measured gap by 0.3 eV on average, and was up to about 1 eV too narrow in ionic ones.", "The remaining notes are on the crystal's structure and ground state.", "The gap in r²SCAN is typically 20 to 30% too narrow, by our tests.", "r²SCAN can choose the wrong magnetic order, or give one to a crystal that really has none."], "caution": "Some of these results are doubtful; see the notes after them.", "structure": {"cell": {"a": 4.107, "c": 19.494}, "sites": [["Li", "3a", 0, 0, 0], ["Gd", "3b", 0, 0, 0.5], ["Se", "6c", 0, 0, 0.2511]], "relaxed_in": "r²SCAN", "starting_structure": "a calculated one from the Materials Project"}, "values": {"refractive_index_at_long_wavelengths": 2.51, "electronic_permittivity": 6.28, "refractive_index_at_589_nm": 2.71, "refractive_index_at_589_nm_by_polarisation": {"across c": 2.76, "along c": 2.61}, "birefringence_at_long_wavelengths": 0.111, "birefringence_at_589_nm": 0.152, "abbe_number": null, "onset_of_direct_absorption_at_1_per_μm_eV": 3.0, "onset_above_band_gap_eV": 0.66, "onset_of_direct_absorption_at_10_per_μm_eV": 3.33, "direct_absorption_at_589_nm_per_μm": 0, "efficiency_of_an_ideal_solar_cell_0.5_μm_thick_by_direct_absorption_percent": 4.5}, "ground_state": {"method": "r²SCAN", "program": "dft", "energy_above_hull_meV_per_atom": 0, "magnetic_order": "antiferromagnetic"}, "notes_on_the_results": {"notes": ["Every transition is moved up by 0.35 eV, which makes the least direct gap 2.36 eV, as in HSE06. That is also its band gap, to within 0.02 eV.", "The transition across r²SCAN's least direct gap is forbidden or nearly so: its Kane energy 2|p|²/m is under 0.01 eV. The first transition at that point whose mean Kane energy is 1 eV or more lies 1.03 eV higher.", "Direct absorption that is under 1 per μm, but can still matter in a thick piece, begins at the least direct gap of 2.36 eV.", "Some polarisation reaches 1 per μm at 2.93 eV, and at 3.05 eV all of them do, a spread of 0.12 eV. By axis, it is first reached at 3.02 eV across c and 2.96 eV along c.", "Up to 9 eV, the mean ε₂, smoothed, has peaks of 9.3 at 4.0 eV and 9.8 at 6.4 eV.", "The mean index rises by 0.1985 from 656 to 486 nm, for an Abbe number of 8.6, which doesn't count, since the crystal absorbs at or near those wavelengths.", "Sunlight (AM1.5G) offers 8.2 mA/cm² above the band gap of 2.35 eV, of which a film 500 nm thick on a mirror, with no reflection at its front, absorbs 2.4. With only the radiative loss of a perfect absorber with that gap, a film's efficiency would be 4.5%.", "The order of its spins splits polarisations that the given structure makes alike, so the spread of the onsets is unsure, and the birefringence may owe something to that order.", "The remaining notes are on the crystal's structure and ground state.", "Learned potentials relaxed some other structures of this formula and put them higher, and DFT didn't calculate them, so one may still be lower."]}, "run_times": {"this_property": ["HSE06 single point with band energies (16 atoms, 3×3×3 k-mesh, bands at 5 k-points, spin-polarised): 53 s on 16 vCPUs (AMD EPYC).", "PBEsol+U single point (16 atoms, 9 k-points, spin-polarised): 6 s on 4 vCPUs (AMD EPYC).", "HSE06 single point (16 atoms, 3×3×3 k-mesh, spin-polarised): 3.2 min on 16 vCPUs (AMD EPYC).", "r²SCAN single point with independent-particle optics, 2 runs (16 atoms, 128 k-points, spin-polarised): 51 s (1 k-point for the optics, 76 empty bands) and 18 min (119 empty bands) on 16 vCPUs.", "Together these used 6.2 vCPU-hours."]}}